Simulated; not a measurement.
{"formula": "La3Th2UN6", "space_group": "C2/m", "property": "Bader charges", "method": {"name": "r²SCAN, with Bader's analysis of the density", "program": "our DFT code", "known_error": "In our tests on over 100 crystals, our DFT code's and VASP's mean charges of an element differed by 0.01 e in the median, and by about 0.3 e at most, in perchlorates, where our DFT code's match a calculation with all the electrons."}, "notes": ["A Bader charge is not an oxidation state: in a salt it's usually smaller, and in an alloy it also counts how the atoms share the space.", "Our own script averages the atoms' charges, and gives any maximum of the density on a bond between two like atoms of a non-metal or metalloid to those atoms.", "Electrons between the atoms, as in an electride, count as an atom's unless the density has a maximum there.", "The values leave out spin–orbit coupling.", "The remaining notes are on the crystal's structure and ground state.", "A partly filled 5f shell has several states in r²SCAN, and a calculation can end in one that is up to 0.1 eV per atom above the lowest, with another gap and another ranking of the magnetic orders. In our tests, r²SCAN's volumes for metals with moments on uranium ran from 4% too small to 7% too large. In our tests against measurement, r²SCAN bound U₂N₃ too strongly, by 0.12 to 0.15 eV per atom, though it had UN's formation energy right.", "DFT can miss strong correlation in the 5f bands of uranium, so the real states at the Fermi level may be quite different.", "r²SCAN can give a metal moments that are too large, or that the real one lacks, and can choose the wrong order."], "caution": "The crystal's structure or ground state is in some doubt; see the notes after the results.", "values": {"mean_charges_e": {"La": 1.44, "Th": 2.11, "U": 2.24, "N": -1.8}, "mean_basin_volumes_Å3": {"La": 21.6, "Th": 19.8, "U": 16.5, "N": 14.4}}, "structure": {"cell": {"a": 6.314, "b": 10.928, "c": 6.364, "beta": 109.3}, "sites": [["La", "2a", 0, 0, 0], ["La", "4g", 0, 0.3327, 0], ["Th", "4h", 0, 0.1665, 0.5], ["U", "2d", 0, 0.5, 0.5], ["N", "4i", 0.261, 0, 0.7139], ["N", "8j", 0.2241, 0.3456, 0.7084]], "relaxed_in": "r²SCAN", "starting_structure": "a calculated one from the Alexandria database"}, "ground_state": {"method": "r²SCAN", "program": "our DFT code", "energy_above_hull_meV_per_atom": 0, "magnetic_order": "antiferromagnetic"}, "notes_on_the_results": {"notes": ["The remaining notes are on the crystal's structure and ground state.", "The ground state's moments on uranium are the spins alone, without the orbital moments that spin–orbit coupling brings. The real moments on uranium, and their order, may be quite different, and in many such metals they vanish."]}, "run_times": {"this_property": ["Our DFT code, r²SCAN single point with Bader charges (24 atoms, 256 k-points, spin-polarised): 3.6 min on 16 vCPUs (Intel Xeon)."]}}